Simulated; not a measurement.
{"formula": "Tl2Hg3S4", "space_group": "C2/c", "property": "the band gap in LAK, TASK, mTASK or HLE17, semilocal stand-ins for a hybrid", "method": {"name": "a meta-GGA made for gaps, starting from the crystal as relaxed in r²SCAN+rVV10", "program": "VASP 6.6.1", "settings": {"functional": "HLE17"}, "run_in": "HLE17", "in_general": "Each meta-GGA is self-consistent on the ground state's structure and magnetic order, without spin–orbit coupling. Against measured gaps, our mean signed errors for s–p semiconductors and for insulators over 4.5 eV were: TASK +0.1 and −0.5 eV, mTASK +0.4 and +0.5, LAK −0.2 and −2.4, HLE17 −0.3 and −1.7, and r²SCAN −0.6 and −2.5. All were low for oxides with empty d shells, and TASK averaged −0.7 in oxides and fluorides. VASP gives the levels, and our own scripts find the band edges. Any check in GPAW calls Libxc through a wrapper of our own for LAK and HLE17, and makes some of its PAW files afresh.", "caveats": ["HLE17's authors scaled its exchange and correlation empirically, partly to match semiconductors' measured band gaps, and this crystal may have been among those used."]}, "values": {"band_gap_in_HLE17_in_eV": 1.99, "excess_of_the_least_direct_gap_over_the_band_gap_in_HLE17_in_eV": 0.23}, "structure": {"cell": {"a": 11.538, "b": 6.734, "c": 12.999, "beta": 114.91}, "sites": [["Tl", "8f", 0.1744, 0.0786, 0.0499], ["Hg", "4e", 0, 0.125, 0.25], ["Hg", "8f", 0.059, 0.3869, 0.6527], ["S", "8f", 0.0888, 0.3516, 0.4265], ["S", "8f", 0.1804, 0.1117, 0.7556]], "relaxed_in": "r²SCAN+rVV10", "starting_structure": "a measured one from the Crystallography Open Database"}, "notes_on_the_results": {"notes": ["Band gap in HLE17, by VASP, on the structure that r²SCAN+rVV10 gave: 1.99 eV, indirect, from a point near k = (0.72, 0.39, −0.24) to Γ. The least direct gap is 2.22 eV, at Γ. Here k is in the reciprocal axes of the conventional cell.", "Band gap in r²SCAN+rVV10 itself, by our DFT code in the ground state: 1.77 eV, indirect, from a point near k = (0.73, 0.4, −0.24) to Γ."]}, "run_times": {"this_calculation": ["VASP, HLE17 ground state and band-edge search (18 atoms, 24 k-points): 16 min on 16 vCPUs (AMD EPYC)."]}}